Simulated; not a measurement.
{"formula": "Cu2AgSn4", "space_group": "R-3m", "property": "relaxed structure and formation energy", "method": {"name": "r²SCAN", "program": "dft", "known_error": "On alloys and other crystals with few anions or none in our tests, it missed measured formation enthalpies by 0.05 eV per atom and volumes by 1.5% on average. Its competing phases and elements may have used any of our builds. Put on one zero, their energies agreed within 0.13 meV per atom in nine of ten, but about one magnetic run in fifty ended in another state."}, "notes": ["A learned potential took the relaxation's first steps, and DFT finished it. No distortion of lower symmetry was looked for, except any that an order of spins or orbitals brings, so the crystal may be unstable against one.", "The values with spin–orbit coupling rest on a further run, with no atom moved. All the others leave it out.", "The hull is built from a list of measured and predicted phases of these elements, in the same method. Most of those were relaxed by a learned potential and then loosely by DFT, which in a few left the potential's cell as it was.", "In our tests the cohesive energies of 22 transition metals missed by 0.4 eV per atom on average, and a compound carries its elements' errors in proportion.", "The states at the Fermi level are averaged over about 0.1 eV.", "A label such as Sn1 counts that element's sites, in the structure's order.", "The formation energy is relative to fcc Cu, fcc Ag and grey Sn.", "Our list of phases has no other structure of this formula, so none was compared.", "r²SCAN puts grey tin, the reference for Sn, about 0.1 eV per atom too far below white tin, the metal (against the real difference in Mehl et al., arXiv:2010.07168). So a metal's formation energy can be about 0.1 eV too high for each Sn atom, as our fit to measured intermetallics also finds, with a wide scatter. That changes its energy above the hull only where elemental Sn is a competing phase."], "values": {"formation_energy_eV_per_atom": 0.068, "energy_above_hull_meV_per_atom": 68, "cohesive_energy_eV_per_atom": 3.32, "band_gap_eV": 0.0, "states_at_fermi_level_per_eV_per_atom": 0.36, "unenhanced_sommerfeld_coefficient_mJ_per_K2_per_mol_of_atoms": 0.85, "density_g_per_cm3": 7.89, "volume_Å3_per_atom": 21.34, "magnetic_order": "none", "formation_energy_with_spin_orbit_eV_per_atom": 0.07, "band_gap_with_spin_orbit_eV": 0.0, "states_at_fermi_level_with_spin_orbit_per_eV_per_atom": 0.36, "dimensions_of_bonding": 3, "is_polar": false, "nearest_neighbours_Å": {"Cu–Ag": 2.68, "Cu–Sn": 2.68}, "neighbours": {"Cu": "7 Sn (3 at 2.68, 1 at 2.79 and 3 at 2.80 Å) and 1 Ag at 2.68 Å", "Ag": "2 Cu at 2.68 Å and 6 Sn at 2.91 Å", "Sn1": "4 Cu (3 at 2.68 and 1 at 2.79 Å) and 6 Sn (3 at 3.15 and 3 at 3.29 Å)", "Sn2": "3 Cu at 2.80 Å, 3 Ag at 2.91 Å and 3 Sn at 3.29 Å"}, "lowest_mixture_of_other_formulas": [{"formula": "Sn", "share_of_atoms": 0.571}, {"formula": "Cu", "share_of_atoms": 0.286}, {"formula": "Ag", "share_of_atoms": 0.143}], "energy_above_that_mixture_meV_per_atom": 68}, "structure": {"cell": {"a": 4.365, "c": 27.155}, "sites": [["Cu", "6c", 0, 0, 0.0987], ["Ag", "3a", 0, 0, 0], ["Sn", "6c", 0, 0, 0.2014], ["Sn", "6c", 0, 0, 0.3873]], "relaxed_in": "r²SCAN", "before_relaxation": {"source": "a calculated one from the Alexandria database", "space_group": "R-3m", "cell": {"a": 4.426, "c": 27.403}, "sites": [["Cu", "6c", 0, 0, 0.0988], ["Ag", "3a", 0, 0, 0], ["Sn", "6c", 0, 0, 0.2017], ["Sn", "6c", 0, 0, 0.3856]]}}, "notes_on_the_results": {"notes": ["No lower state came from starting with parallel spins."]}, "run_times": {"relaxation_and_ground_state": ["The learned potential PET-MAD, first guess at the structure, which DFT may not use (7 atoms): 13 s on 4 vCPUs (AMD EPYC).", "r²SCAN single point, 5 runs (7 atoms): from 8 s (64 k-points, spin-polarised) to 20 s (722 k-points) on 4 vCPUs (Intel Xeon), summing to 65 s.", "r²SCAN relaxation, 2 runs (7 atoms, 5 steps): 14 s (338 k-points) and 23 s (722 k-points) on 16 vCPUs (Intel Xeon).", "r²SCAN single point with band energies (7 atoms, 392 k-points, bands at 156 k-points): 32 s on 4 vCPUs (Intel Xeon).", "r²SCAN single point with density of states (7 atoms, 196 k-points, 1,568-point k-mesh for the density of states): 17 s on 4 vCPUs (Intel Xeon).", "r²SCAN+SOC single point with density of states (7 atoms, 196 k-points, 1,568-point k-mesh for the density of states): 22 s on 16 vCPUs (Intel Xeon).", "Together these used 24 vCPU-minutes."]}}